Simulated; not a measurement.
{"formula": "Hf4ON", "space_group": "I4_1md", "property": "optical response and colour of a metal", "method": {"name": "r²SCAN", "program": "dft", "known_error": "In our tests on 21 metals, its reflectance near 633 nm missed the measured one by 4 percentage points in the median, but by 19 to 28 in copper, TiN and AuAl₂, and in an earlier test by 38 in VN."}, "notes": ["The spectrum is that of independent particles, without local fields or spin–orbit coupling. The free electrons' damping isn't calculated, but taken as 0.1 eV. The transitions between bands are smeared by 0.1 eV, and their lifetimes, which would smooth peaks and dips, are left out.", "A reflectance is a flat surface's at normal incidence, and the colour is that of its mirror reflection in daylight. They and ε are means over polarisations. The film is free-standing and has that mean ε, and the sunlight is AM1.5G. The sphere is far smaller than the wavelength, and a value for a range is a mean over photon energy.", "The lowest plasmon is taken as the first energy at which ε₁ rises through zero with an ε₂ under 2, or under 5 if that zero is sharp. The strongest peak of energy loss can lie far higher. Over 8 eV ε₁ often grazes zero, so the plasmon can be many eV wide, and another zero could have counted. Its energy hasn't been tested against measurement."], "values": {"unscreened_plasma_energy_of_free_electrons_eV": 3.66, "least_unscreened_plasma_energy_over_polarisations_eV": 2.93, "polarisation_of_plasmon_and_onset": "along c", "lowest_plasmon_eV": 16.76, "interband_onset_eV": null, "reflectance_percent": {"450 nm": 43, "550 nm": 40, "633 nm": 43, "650 nm": 43}, "permittivity_at_633_nm": {"ε1": 3.0, "ε2": 13}, "interband_ε2": {"0.5 eV": 37, "0.75 eV": 26, "1 eV": 21, "1.25 eV": 20, "1.5 eV": 16, "2 eV": 12, "3 eV": 12, "5 eV": 7.6}, "colour_CIELAB": {"L*": 70, "a*": 2, "b*": -2, "C*": 3}, "sunlight_absorbed_by_an_opaque_piece_percent": 50, "daylight_through_a_10_nm_film_percent": 35, "width_of_hyperbolic_range_eV": 0.0, "absorption_of_a_small_sphere_in_water_um2_per_um3": {"400 to 700 nm": 16, "700 to 1350 nm": 8.0}, "mean_interband_ε2_from_800_to_2500_nm": 23}, "structure": {"cell": {"a": 7.535, "c": 6.496}, "sites": [["Hf", "8b", 0, 0.2077, 0], ["Hf", "8b", 0, 0.2086, 0.4908], ["O", "4a", 0, 0, 0.7452], ["N", "4a", 0, 0, 0.2448]], "relaxed_in": "r²SCAN", "starting_structure": "a calculated one from the Alexandria database"}, "ground_state": {"method": "r²SCAN", "program": "dft", "energy_above_hull_meV_per_atom": 80, "magnetic_order": "none"}, "notes_on_the_results": {"notes": ["The free electrons' plasma energy is 3.66 eV (2.9 across c and 4.8 along c). The plasmon is given for light polarised along c, where the crystal conducts best. That polarisation's ε₁ first rises through zero at 1.62 eV, but with an ε₂ of 9.7 that is too damped to count as a plasmon. The lowest zero that is sharp, or has little loss, is the plasmon at 16.76 eV.", "For light polarised along c, the ε₂ of the transitions between bands is already over 1 at 0.3 eV, the lowest energy that is looked at, so no onset is given. A clear window, in which it stays under 1 just above the plasmon, is looked for only where the plasmon lies under 5 eV.", "At 633 nm, depending on the polarisation, it reflects 44% across c and 39% along c, a contrast of 6 points by the unrounded values.", "The absorption of a small sphere of it in water has no strong, clear peak between 0.5 and 5 eV, but rises to 50 μm² per μm³ by 5 eV. The sphere's plasmon needs ε₁ near −3.5 and a small ε₂.", "From 3.78 eV to 4.87 eV, ε₁ is negative for one polarisation and positive for another, and that is the widest of several such stretches. But to count as hyperbolic it has to be larger in size than ε₂ in both, and no such range is 0.05 eV wide. Within that stretch it comes nearest at 4.28 eV, where ε is −1.6 + 8.9i across c and 4.7 + 6.2i along c."]}, "run_times": {"this_property": ["r²SCAN single point with independent-particle optics (12 atoms, 7×7×7 k-mesh, 213 bands, k·p interpolation between the k-points): 3.1 min on 4 vCPUs (Intel Xeon)."]}}